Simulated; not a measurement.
{"fragment": "CH3C(C)CH2", "formula": "C4H5", "face": "Ru(10-11)", "about": "Part of a network of reactions for the thermal atomic layer deposition of Ru on itself. The slab was cut from the crystal at rev-vdW-DF2's lattice (a = 2.711, c = 4.276 Å), and is 6.5 Å thick, with its lowest 50% of atoms held. In rev-vdW-DF2 its surface energy is 10% above that of the lowest face that was tried, (0001). In rev-vdW-DF2's tests of this slab with Cl, CO and an adatom, a finer k-mesh than the energies' moved an energy of adsorption by up to 0.02 eV (1.0%), a wider cell (where the site was the same) by 0.008 eV (0.4%), and more held layers by 0.09 eV (4.8%), where the percentages are of those energies' mean size.", "method": "Plane-wave PAW DFT. rev-vdW-DF2 made the structures and vibrations, from starts that learned potentials proposed, and r²SCAN+rVV10, optB88-vdW and RPBE are single points on those structures. optB88-vdW is close kin to rev-vdW-DF2, so their agreement shows little, and RPBE has no dispersion, so it binds large fragments too weakly. A star marks what is adsorbed. Each fragment is alone in its cell on a clean face, where a film that grows is crowded and rough. Energies are electronic, with no zero-point energy unless they say so. The slab is Ru56, with its lowest 28 atoms held, in a cell of 0.93 nm² by 22.5 Å, with a dipole correction. Its k-mesh is 2×2 shifted for structures and 3×3 for energies, which are extrapolated from a Gaussian smearing of 0.2 eV. Each energy had a search for lower electronic states. rev-vdW-DF2's also tested for a magnet, and the other methods have spin only where it found one. Free molecules and solids were relaxed in rev-vdW-DF2 too, in cells and meshes of their own, and each method has one cutoff for them and the slab. Atoms count as bonded within 1.22 times the sum of their covalent radii plus 0.1 Å, and hollows of different stacking aren't told apart. Wavenumbers are with the slab held still, so by the reduced mass the stretch of a bond to one of its atoms is too low, by up to about half where that atom is much the lighter.", "search": "The learned potential PET-MAD relaxed 112 starts, which were made by docking it at random sites. It then tried 64 changes to the lowest. Another learned potential relaxed 144 more starts. DFT relaxed 5 of the proposed structures.", "known_errors": ["Against 9 binding energies of H, O and small molecules on Ru, Rh and Ir, derived from measurements, the mean absolute error was 0.33 eV (29% of the mean size) in rev-vdW-DF2, 0.49 (43%) in r²SCAN+rVV10, 0.33 (29%) in optB88-vdW and 0.29 (25%) in RPBE. In rev-vdW-DF2, all of them were too strong. RPBE's error is mostly that of NH₃ and two alkanes, which it binds too weakly or not at all. In rev-vdW-DF2, 7 differences between them of over 0.2 eV (0.61 on average) were 25% off, and 100% had the right sign. So rev-vdW-DF2 missed our pass mark (0.2 eV and 25%, with differences under 50% off and 85% right in sign). Trends between faces are barely tested. No measured case had a halogen, a precursor or a large ligand, or was on Mo or a compound.", "A random 75 early fragments were searched again, about three times as hard and from another seed. In rev-vdW-DF2 that found a state over 0.1 eV lower (3% of a mean formation energy) in 6 of them, by at most 0.8 eV. The larger ones among them had had about 50 to 65 starts on PET-MAD, where later ones have 112."], "first_starts_that_became_something_else_on_PET-MAD": {"CH3CCH2C*": 1}, "formation_energy_eV": {"reaction": "4 CH4(g) → CH3C(C)CH2* + 5.5 H2(g)", "rev-vdW-DF2": 2.23, "r²SCAN+rVV10": 2.45, "optB88-vdW": 2.41, "RPBE": 3.8, "range": "1.57 eV, 58% of their mean size (0.22 eV without RPBE)", "signs": "agree"}, "in_rev-vdW-DF2": {"bonded": "C to 4 Ru; C to 1 Ru; C to 2 Ru", "bonds_to_the_slab_Å": {"C1–Ru(s)": [2.07, 2.09, 2.21, 2.31], "C2–Ru(s)": [2.23], "C3–Ru(s)": [2.21, 2.39]}, "own_bonds_Å": {"C1–C2": 1.43, "C2–C3": 1.47, "C3–H4": 1.14, "C3–H5": 1.1, "C2–C6": 1.51, "C6–H7": 1.1, "C6–H8": 1.1, "C6–H9": 1.1}, "bader_charge_e": -0.72, "bader_charges_e": {"C1": -0.57, "C2": -0.05, "C3": -0.24, "H4": 0.02, "H5": 0.04, "C6": 0.03, "H7": 0.02, "H8": 0.01, "H9": 0.02}, "work_function_eV": {"clean": 5.2, "with_it": 4.47}, "d_band_centre_of_the_bonded_atoms_when_clean_eV": -1.38, "largest_move_of_a_slab_atom_Å": 0.09, "wavenumbers_cm-1": "108 120 184 216 245 330 344 455 486 556 688 831 946 989 995 1058 1190 1275 1332 1351 1407 1421 2487 2907 2965 2998 3007", "poses_and_their_eV_above_it_on_the_structures_mesh": [["C to 4 Ru; C to 1 Ru; C to 2 Ru", 0.0], ["C to 4 Ru; C to 1 Ru (×2)", 0.08], ["C to 4 Ru; C to 1 Ru; C to 2 Ru", 0.09], ["C to 4 Ru; C to 1 Ru; C to 2 Ru", 0.11], ["C to 3 Ru; C to 1 Ru; C to 2 Ru; H to 1 Ru", 0.17]], "structure_Å": "C1 0.00 0.00 0.90; C2 0.61 -0.88 1.86; C3 2.06 -1.02 1.78; H4 2.63 -0.04 1.90; H5 2.50 -1.80 2.42; C6 -0.16 -1.64 2.91; H7 0.23 -2.66 3.04; H8 -1.24 -1.70 2.67; H9 -0.07 -1.11 3.88; Ru(s) 1.15 1.26 -0.27; Ru(s) 1.19 -1.50 -0.19; Ru(s) -1.47 1.24 0.07; Ru(s) -1.51 -1.50 0.01; Ru(s) 3.44 -0.11 0.05"}, "run_times": ["a search for a fragment's poses with the learned potential PET-MAD (65 atoms): 327 s on 16 vCPUs (AMD EPYC).", "relaxations with a learned potential, and not DFT (65 atoms): 20 s on one shared H100.", "rev-vdW-DF2 relaxation of a slab, 6 runs (56 to 65 atoms): 27 to 382 s each on 16 vCPUs (AMD EPYC, Intel Xeon).", "rev-vdW-DF2 single point on a slab, with a search for lower electronic states, 4 runs (56 to 65 atoms): 19 to 251 s each on 16 vCPUs (AMD EPYC, Intel Xeon).", "r²SCAN+rVV10 single point on a slab, with a search for lower electronic states, 2 runs (56 to 65 atoms): 134 to 167 s each on 16 vCPUs (AMD EPYC, Intel Xeon).", "optB88-vdW single point on a slab, with a search for lower electronic states, 2 runs (56 to 65 atoms): 43 to 45 s each on 16 vCPUs (AMD EPYC).", "RPBE single point on a slab, with a search for lower electronic states, 2 runs (56 to 65 atoms): 42 to 65 s each on 16 vCPUs (AMD EPYC, Intel Xeon).", "rev-vdW-DF2 force constants of an adsorbate by finite differences in the DFT code, 2 runs (65 atoms): 331 to 1,367 s each on 16 vCPUs (AMD EPYC, Intel Xeon)."]}